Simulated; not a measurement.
{"formula": "CrNiB3", "space_group": "Cmcm", "property": "magnetocrystalline anisotropy and orbital moments", "method": {"name": "r²SCAN with spin–orbit coupling, in the projected form, by second variation, summed by tetrahedra", "program": "dft", "known_error": "On 20 ferromagnetic metals in our tests, given their measured structures and orders, it had the measured easy direction for 16 and the anisotropy constant within a factor of two for 10, but another order can reverse its sign. r²SCAN has no unique form for spins that can tilt. On 60 random magnets with small cells, in the DFT code but with smearing, older PAW data and coarser k-meshes, the spin–orbit part in its multicollinear form, which we trust less, differed from the projected form's by a median of 21%, and had the other sign for 6. In the projected form, second variation came within 10% of self-consistent runs for 56 of the 58 of those that had both."}, "notes": ["In the calculated order, spins are opposed in all of the Cr–Cr pairs at 2.91 Å and in none at 2.96 Å. The real crystal's pattern can be another.", "The anisotropy is for 0 K, and includes the dipolar energy. We haven't tested the orbital moments against measurements.", "The remaining notes are on the crystal's structure and ground state.", "r²SCAN puts the magnetic metals Cr, Fe and Co too low in energy beside many of their compounds, so one that has been made can seem unstable, most of all where that element is among its competing phases.", "r²SCAN can give a metal moments that are too large, or that the real one lacks, and can choose the wrong order."], "values": {"anisotropy_constant_MJ_per_m3": 0.017, "anisotropy_energy_meV_per_magnetic_atom": 0.0041, "easy_axis": "b", "hard_axis": "c", "direction_is_clear_of_the_k_point_error": false, "orbital_moments_μB": {"spins along b": {"Cr": -0.018, "Ni": 0.003}, "spins along a": {"Cr": -0.013, "Ni": 0.006}}}, "structure": {"cell": {"a": 3.032, "b": 17.439, "c": 2.959}, "sites": [["Cr", "4c", 0, 0.0719, 0.25], ["Ni", "4c", 0, 0.7932, 0.25], ["B", "4c", 0, 0.3778, 0.25], ["B", "4c", 0, 0.4751, 0.25], ["B", "4c", 0, 0.6744, 0.25]], "relaxed_in": "r²SCAN", "starting_structure": "a calculated one, made by putting other elements into a structure from the Materials Project or the Crystallography Open Database and relaxing it with the learned potential PET-OMat"}, "ground_state": {"method": "r²SCAN", "program": "dft", "energy_above_hull_meV_per_atom": 6, "magnetic_order": "antiferromagnetic"}, "notes_on_the_results": {"notes": ["Spin–orbit coupling is added to the collinear state by second variation. In r²SCAN the spin moments within atomic spheres are Cr ±1.75, Ni ±0.14 μB.", "The easiest direction comes out as b. Spins along a cost 0.0041 meV per magnetic atom more, and along c, the hardest, 0.0096. The barrier between the first two is K = 0.0168 MJ/m³, to within about 0.0142 from the k-points and how they are summed. K is too near its error, so which direction is easier isn't settled.", "In meV per magnetic atom, the energy along a less that along b is made of +0.045 from spin–orbit coupling in second variation with smearing, +0.005 from removing the smearing and −0.046 from the dipolar fields between the atoms (without a sample's shape). Half the change in each element's spin–orbit energy is Cr +0.097, Ni −0.055, B +0.000. That splits what two elements cause together equally between them, and would add up to the first part if second order were exact.", "Orbital moments are means over a site's atoms, projected on orthogonalised (Löwdin) atomic orbitals, in second variation, and positive where parallel to the atom's spin.", "The dipolar part is summed over the spin density of the run without spin–orbit coupling. It leaves out each atom's field on itself, taking an atom to be all the points that lie nearest to it. With touching spheres as the atoms, it would be −0.045 meV per magnetic atom, in place of −0.046.", "In its projected form, r²SCAN sees the spin density only along the direction that is being tested, so a tilt of the spins away from that direction has no exchange field.", "The finest k-mesh has 2,240 points. The directions' energies are summed on it by tetrahedra, which have no smearing but converge more slowly with the k-mesh. The density, the spin and orbital moments and the elements' shares have a Gaussian smearing of 0.1 eV. The PAW data and the cutoff, of 528 eV, are the defaults of the DFT code."]}, "run_times": {"this_property": ["r²SCAN single point (20 atoms, 280 k-points, spin-polarised): 13 s on 8 vCPUs (Intel Xeon).", "NumPy and SciPy, dipolar sum over the spin density: 5 s on 8 vCPUs (Intel Xeon).", "r²SCAN single point with force-theorem magnetic anisotropy, continued from the converged state (20 atoms, 280 k-points, 2,240-point k-mesh for the non-self-consistent bands, spin-polarised): 4.2 min on 8 vCPUs (Intel Xeon).", "Together these used 36 vCPU-minutes."]}}